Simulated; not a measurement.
{"material": "amorphous Zn₅₀Ge₂₈W₁₇Al₅ oxide", "nominal_atomic_percent": {"Al": 1.89, "Ge": 10.59, "O": 62.19, "W": 6.43, "Zn": 18.9}, "how_its_cells_were_made": "The learned potential PET-MAD-S 1.6 cooled 6 melts of about 100 atoms (starting temperature 3000 to 3500 K) at 67 to 77 K/ps, with its pressure corrected to DFT's, to 45% of their starting temperature, and then to 300 K in a few ps. VASP, in r²SCAN+rVV10 without spin, then relaxed each glass's atoms and volume at 0 K. Springs kept the hot anions from pairing. So fast a quench leaves more disorder than a real glass has, and the composition may really crystallise or unmix.", "cell": "Number 1 of 6. One cell's values scatter about the glass's.", "atoms_in_the_cell": {"Al": 2, "Ge": 11, "O": 62, "W": 6, "Zn": 19}, "structure": {"method": "A learned potential's quench, last relaxed in r²SCAN+rVV10 by our DFT code.", "cubic_cell_side_angstrom": 11.034, "positions_angstrom": {"Al": [[5.1, 0.43, 0.55], [1.11, 8.51, 9.96]], "Ge": [[7.13, 9.32, 1.32], [7.26, 5.06, 2.79], [4.69, 5.55, 4.53], [0.3, 4.26, 5.95], [6.97, 6.64, 7.95], [10.64, 10.41, 8.79], [9.45, 10.55, 3.24], [1.96, 7.21, 4.7], [1.46, 7.24, 1.64], [0.62, 2.99, 1.21], [8.72, 8.14, 9.82]], "O": [[3.98, 4.56, 0.35], [6.8, 6.01, 9.55], [0.39, 5.85, 1.52], [1.93, 3.38, 5.82], [1.2, 1.49, 0.51], [4.58, 9.48, 5.55], [2.75, 7.14, 7.33], [8.47, 0.95, 3.41], [5.98, 8.53, 2.38], [0.68, 10.89, 7.16], [6.56, 5.14, 1.15], [5.69, 7.3, 6.98], [4.95, 4.86, 6.1], [2.37, 0.86, 5.24], [2.81, 4.55, 8.38], [1.95, 3.32, 2.29], [7.44, 8.22, 11.03], [1.09, 10.37, 9.93], [4.66, 0.64, 9.85], [4.11, 4.26, 3.52], [7.54, 1.36, 9.18], [3.15, 7.09, 1.49], [7.39, 3.42, 3.3], [4.43, 6.31, 9.64], [10.07, 9.85, 4.71], [7.96, 2.21, 6.53], [10.2, 4.12, 4.61], [2.25, 1.96, 8.1], [7.34, 8.81, 5.39], [1.04, 7.77, 3.27], [10.45, 1.21, 9.12], [0.24, 8.68, 8.37], [10.83, 2.36, 6.51], [2.93, 10.03, 2.97], [8.02, 8.08, 8.15], [5.45, 9.11, 8.67], [6.74, 10.98, 0.99], [6.25, 6.06, 3.89], [5.0, 1.82, 1.54], [1.26, 5.59, 4.82], [3.69, 6.98, 4.46], [2.91, 8.41, 9.68], [5.88, 3.53, 9.85], [9.24, 10.84, 7.62], [1.64, 8.73, 5.44], [5.29, 2.53, 7.13], [0.56, 3.79, 10.65], [11.02, 10.83, 2.52], [4.23, 9.91, 0.36], [9.17, 3.45, 8.68], [0.75, 8.51, 0.65], [5.53, 0.95, 4.26], [8.52, 9.24, 2.46], [10.16, 3.34, 2.04], [8.59, 6.17, 2.91], [0.09, 5.24, 7.33], [9.52, 6.56, 9.8], [9.55, 9.65, 10.08], [7.82, 5.39, 7.08], [1.29, 6.6, 9.82], [3.19, 10.39, 7.95], [6.47, 10.77, 7.08]], "W": [[1.39, 1.41, 6.62], [2.79, 6.24, 8.84], [5.93, 9.15, 6.56], [4.03, 9.86, 9.41], [8.86, 1.8, 8.12], [5.53, 5.03, 10.66]], "Zn": [[3.82, 3.25, 1.79], [4.01, 8.71, 2.04], [3.94, 0.02, 4.12], [10.33, 5.24, 2.98], [6.27, 1.3, 5.9], [3.66, 3.58, 6.9], [9.48, 5.32, 8.22], [5.67, 1.84, 8.83], [9.26, 2.68, 3.68], [0.76, 10.66, 0.8], [6.56, 1.6, 2.78], [1.08, 2.13, 9.69], [7.4, 7.79, 3.64], [2.24, 4.03, 3.98], [1.81, 9.08, 7.24], [6.65, 3.91, 6.67], [10.85, 5.53, 10.72], [1.17, 9.82, 3.8], [8.95, 9.71, 6.19]]}}, "density": {"method": "The volume that VASP's r²SCAN+rVV10 gave after the learned potential's quench.", "known_error": "It was 4% from the measured density (root mean square) in 45 oxide glasses and dense films.", "g_per_cm3": 5.18}, "thermal_conductivity": {"method": "Calculated by the harmonic theory of Allen and Feldman, in r²SCAN+rVV10 without spin, by our plane-wave PAW DFT code. That relaxed the cell's atoms again at its volume, to 0.003 eV/Å, and found its force constants by perturbation theory, at 500 eV and Γ. They were interpolated to 4×4×4 wavevectors, with the long-ranged forces of the Born charges. A mode's diffusivity sums its couplings to the others by the heat flux, and we gave that sum's delta function a Gaussian's standard deviation of 1 meV, which is four spacings of the lower half of the modes. The modes have Bose–Einstein statistics, and the structure is frozen at every temperature. Anharmonicity, the long free paths of sound waves, any electrons' heat and a film's interfaces are left out.", "known_error": "It usually reads low, and it failed its check on films. For about 55 bulk oxide glasses at room temperature, it gave a median 0.8 of the measured value, and 0.65 to 1.1 for eight in ten. About a quarter of those were measured as diffusivities, which we multiplied by our own heat capacities. For 19 oxide and nitride films the median was 0.8 too, but that range was 0.5 to 1.6, and it predicted the changes between one laboratory's films no better than assuming none. In–Zn and In–Ga–Zn oxides read 0.45 to 0.75, and no oxide of Hf or Zr could be checked. Other temperatures are nearly unchecked, and the cold values can be much lower still, as Si₃N₄'s was at 100 K.", "at_300_k_w_per_m_k": 0.604, "along_x_y_and_z_at_300_k_w_per_m_k": [0.555, 0.642, 0.616], "by_temperature_w_per_m_k": {"100 K": 0.376, "150 K": 0.473, "200 K": 0.533, "250 K": 0.574, "300 K": 0.604, "400 K": 0.643, "500 K": 0.666, "600 K": 0.68}}, "dielectric_response": {"method": "Perturbation theory in r²SCAN+rVV10 by our DFT code, on a shifted 2×2×2 mesh, with the ions' part from the harmonic modes at Γ. One soft mode can dominate that part in a cell.", "known_error": "These weren't themselves checked against measurements. In 356 oxide cells both constants were a median 2% above those of a method in VASP, whose static constant erred by about 25% against measured oxides. That one was 1.6 to 1.8 times too high for five of nine films with much La or Zr, and only 0.4 to 0.6 of the four highest measured constants, those of Nb₂O₅, SrTa₂O₆, LaLuO₃ and a bismuth borate.", "electronic_dielectric_constant": 3.47, "static_dielectric_constant": 9.43, "mean_born_charges_e": {"Al": 2.72, "Ge": 3.41, "O": -1.85, "W": 4.97, "Zn": 2.2}}, "run_times": ["r²SCAN+rVV10 relaxation, perturbation theory with a field and Allen–Feldman sums in our DFT code (100 atoms): 651 s on 16 vCPUs (AMD EPYC)."]}